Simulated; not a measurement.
{"formula": "C10H10FN2O2V", "space_group": "C2/c", "property": "electric field gradients and quadrupole couplings", "method": {"name": "r²SCAN+rVV10", "program": "dft", "known_error": "In our tests on 74 crystals, 83 quadrupole couplings of various elements lay typically 10% from the measured ones, and within 25% four times in five, though small ones can be far off."}, "notes": ["The gradients are for atoms at rest. Vzz is the tensor's principal value of largest size. A coupling is the size of eQVzz/h, for the isotope's tabulated quadrupole moment Q (Stone, IAEA, INDC(NDS)-0833, 2021). A site's number counts its element's sites in the structure's order.", "Our tests had no ²H, and no ¹⁴N in a molecule. Where water or a CH₃, NH₃ or NH₄ group turns, a measured coupling is an average, and can be far smaller.", "The remaining notes are on the crystal's structure and ground state.", "In a crystal of molecules, the gap in r²SCAN+rVV10 was typically 35 to 45% narrower than by G₀W₀ in our tests."], "caution": "Some of these results are doubtful; see the notes after them.", "values": {"sites": {"N": {"Vzz_1e21_V_per_m2": -5.78, "asymmetry": 0.12, "isotope": "14N", "quadrupole_coupling_size_MHz": 2.86, "highest_NQR_line_MHz": 2.23}, "H1": {"Vzz_1e21_V_per_m2": 2.83, "asymmetry": 0.05, "isotope": "2H", "quadrupole_coupling_size_MHz": 0.196, "highest_NQR_line_MHz": 0.149}, "H2": {"Vzz_1e21_V_per_m2": 2.77, "asymmetry": 0.07, "isotope": "2H", "quadrupole_coupling_size_MHz": 0.192, "highest_NQR_line_MHz": 0.147}, "H3": {"Vzz_1e21_V_per_m2": 2.69, "asymmetry": 0.06, "isotope": "2H", "quadrupole_coupling_size_MHz": 0.186, "highest_NQR_line_MHz": 0.142}, "H4": {"Vzz_1e21_V_per_m2": 2.81, "asymmetry": 0.07, "isotope": "2H", "quadrupole_coupling_size_MHz": 0.194, "highest_NQR_line_MHz": 0.149}, "H5": {"Vzz_1e21_V_per_m2": 2.83, "asymmetry": 0.07, "isotope": "2H", "quadrupole_coupling_size_MHz": 0.196, "highest_NQR_line_MHz": 0.15}, "V": {"Vzz_1e21_V_per_m2": 9.81, "asymmetry": 0.09, "Vzz_axis": "at 89° to its shortest bond (to O)", "isotope": "51V", "quadrupole_coupling_size_MHz": 12.3, "highest_NQR_line_MHz": 2.64}, "C1": {"Vzz_1e21_V_per_m2": 4.2, "asymmetry": 0.02}, "C2": {"Vzz_1e21_V_per_m2": 3.28, "asymmetry": 0.11}, "C3": {"Vzz_1e21_V_per_m2": 3.08, "asymmetry": 0.07}, "C4": {"Vzz_1e21_V_per_m2": 3.21, "asymmetry": 0.91}, "C5": {"Vzz_1e21_V_per_m2": 3.03, "asymmetry": 0.96}, "O": {"Vzz_1e21_V_per_m2": 6.03, "asymmetry": 0.6, "isotope": "17O", "quadrupole_coupling_size_MHz": 3.73, "highest_NQR_line_MHz": 1.05}, "F": {"Vzz_1e21_V_per_m2": 6.25, "asymmetry": 0.14}}}, "structure": {"cell": {"a": 11.916, "b": 10.805, "c": 7.842, "beta": 98.01}, "sites": [["N", "8f", 0.1674, 0.1207, 0.1853], ["H", "8f", 0.0329, 0.3963, 0.9451], ["H", "8f", 0.094, 0.2111, 0.7917], ["H", "8f", 0.137, 0.0525, 0.5778], ["H", "8f", 0.1697, 0.427, 0.507], ["H", "8f", 0.2108, 0.292, 0.2881], ["V", "4e", 0, 0.1438, 0.25], ["C", "8f", 0.1166, 0.3932, 0.9065], ["C", "8f", 0.1501, 0.2893, 0.8221], ["C", "8f", 0.193, 0.4897, 0.9434], ["C", "8f", 0.1995, 0.0205, 0.1037], ["C", "8f", 0.2415, 0.2139, 0.2218], ["O", "8f", 0.0454, 0.2279, 0.4165], ["F", "4e", 0, 0.9741, 0.25]], "relaxed_in": "r²SCAN+rVV10", "starting_structure": "a measured one from the Crystallography Open Database"}, "ground_state": {"method": "r²SCAN+rVV10", "program": "dft", "energy_above_hull_meV_per_atom": 210, "magnetic_order": "none"}, "notes_on_the_results": {"notes": ["By Löwdin's projections, V's d orbitals hold 3.28 electrons, and dxy + dx²−y² − (dxz + dyz)/2 − dz² is +0.22, with z along the axis of Vzz. These counts move charge from anions to cations, so they compare only between sites with like neighbours, and to about 0.03 electron. A positive imbalance makes Vzz more positive, but uneven p orbitals, which aren't counted, often outweigh it.", "Where the asymmetry is near 1, Vzz's sign and axis say little.", "The remaining notes are on the crystal's structure and ground state.", "Its volume ends 5% smaller than in the measured structure from which it began. The calculation leaves out thermal and zero-point expansion."]}, "run_times": {"this_property": ["r²SCAN+rVV10 single point with electric field gradients (52 atoms, 80 k-points): 17 s on 16 vCPUs (AMD EPYC).", "r²SCAN+rVV10 single point (52 atoms, 80 k-points): 51 s on 16 vCPUs (Intel Xeon).", "Together these used 18 vCPU-minutes."]}}